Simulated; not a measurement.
{"formula": "RhPt5Sn2", "space_group": "Pbam", "property": "optical response and colour of a metal", "method": {"name": "r²SCAN", "program": "dft", "known_error": "In our tests on 21 metals, its reflectance near 633 nm missed the measured one by 4 percentage points in the median, but by 19 to 28 in copper, TiN and AuAl₂, and in an earlier test by 38 in VN."}, "notes": ["The spectrum is that of independent particles, without local fields or spin–orbit coupling. The free electrons' damping isn't calculated, but taken as 0.1 eV. The transitions between bands are smeared by 0.1 eV, and their lifetimes, which would smooth peaks and dips, are left out.", "A reflectance is a flat surface's at normal incidence, and the colour is that of its mirror reflection in daylight. They and ε are means over polarisations. The film is free-standing and has that mean ε, and the sunlight is AM1.5G. The sphere is far smaller than the wavelength, and a value for a range is a mean over photon energy.", "The lowest plasmon is taken as the first energy at which ε₁ rises through zero with an ε₂ under 2, or under 5 if that zero is sharp. The strongest peak of energy loss can lie far higher. Over 8 eV ε₁ often grazes zero, so the plasmon can be many eV wide, and another zero could have counted. Its energy hasn't been tested against measurement."], "structure": {"cell": {"a": 5.678, "b": 11.357, "c": 3.986}, "sites": [["Rh", "2a", 0, 0, 0], ["Pt", "2c", 0, 0.5, 0], ["Pt", "4g", 0.0065, 0.2505, 0], ["Pt", "4h", 0.2469, 0.6256, 0.5], ["Sn", "4h", 0.2402, 0.8787, 0.5]], "relaxed_in": "r²SCAN", "starting_structure": "a calculated one from the Open Quantum Materials Database"}, "values": {"unscreened_plasma_energy_of_free_electrons_eV": 2.35, "polarisation_of_plasmon_and_onset": "none, as they are those of the mean ε", "lowest_plasmon_eV": 22.48, "interband_onset_eV": null, "reflectance_percent": {"450 nm": 60, "550 nm": 64, "633 nm": 64, "650 nm": 64}, "permittivity_at_633_nm": {"ε1": 5.8, "ε2": 46}, "interband_ε2": {"0.5 eV": 13, "0.75 eV": 19, "1 eV": 22, "1.25 eV": 30, "1.5 eV": 35, "2 eV": 44, "3 eV": 18, "5 eV": 8.3}, "colour_CIELAB": {"L*": 84, "a*": -1, "b*": 3, "C*": 3}, "sunlight_absorbed_by_an_opaque_piece_percent": 41, "daylight_through_a_10_nm_film_percent": 11, "width_of_hyperbolic_range_eV": 0.0, "absorption_of_a_small_sphere_in_water_um2_per_um3": {"400 to 700 nm": 9.7, "700 to 1350 nm": 2.0}, "mean_interband_ε2_from_800_to_2500_nm": 24}, "ground_state": {"method": "r²SCAN", "program": "dft", "energy_above_hull_meV_per_atom": 0, "magnetic_order": "none"}, "notes_on_the_results": {"notes": ["The free electrons' plasma energy is 2.35 eV (2.4 along a, 2.3 along b and 2.3 along c). The mean ε₁ first rises through zero at 0.44 eV, but with an ε₂ of 21 that is too damped to count as a plasmon. The lowest zero that is sharp, or has little loss, is the plasmon at 22.48 eV.", "Up to 8 eV, the mean ε₂ of the transitions between bands has a local peak of 50 at 1.8 eV. It is already over 1 at 0.3 eV, the lowest energy that is looked at, so no onset is given. A clear window, in which it stays under 1 just above the plasmon, is looked for only where the plasmon lies under 5 eV.", "At 633 nm, depending on the polarisation, it reflects 62% along a, 64% along b and 66% along c, a contrast of 4 points.", "The absorption of a small sphere of it in water has no strong, clear peak between 0.5 and 5 eV, but rises to 57 μm² per μm³ by 5 eV. The sphere's plasmon needs ε₁ near −3.5 and a small ε₂.", "From 7.20 eV to 7.41 eV, ε₁ is negative for one polarisation and positive for another, and that is the widest of several such stretches. But to count as hyperbolic it has to be larger in size than ε₂ in both, and no such range is 0.05 eV wide. Within that stretch it comes nearest at 7.32 eV, where ε is −0.04 + 6.9i along a, 0.16 + 6.8i along b and −0.16 + 6.4i along c."]}, "run_times": {"this_property": ["r²SCAN single point with independent-particle optics (16 atoms, 240 k-points, 120-point k-mesh for the optics, 274 bands, k·p interpolation between the k-points): 6.0 min on 4 vCPUs (Intel Xeon)."]}}